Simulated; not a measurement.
{"formula": "V2AlC", "space_group": "P6_3/mmc", "property": "sound speeds, the Debye temperature, and rough estimates of the thermal conductivity", "method": {"name": "Christoffel's equation for sound, starting from the crystal as relaxed in LAK", "program": "VASP 6.6.1", "run_in": "LAK", "by_quantity": ["Debye temperature, longitudinal speed of sound, transverse speed of sound: LAK, from the elastic constants"], "in_general": "The elastic constants, from strained cells in the ground state's own method, give the speeds and the Debye temperature. Cahill's model gives the conductivity of a glass, and Slack's formula a rough one for the crystal, with no scattering calculated and the anharmonicity guessed from Poisson's ratio. In our test on 51 measured crystals, with r²SCAN's elastic constants, Slack's was typically off by a factor of 2.6, either way. The ground state's own program gives the stresses. Our own scripts fit the elastic constants to them, and apply the published formulas."}, "values": {"longitudinal_sound_speed_of_a_polycrystal_in_km/s": 8.73, "shear_sound_speed_of_a_polycrystal_in_km/s": 5.33, "Debye_mean_of_the_sound_speeds_in_km/s": 5.87, "highest_sound_speed_in_any_direction_in_km/s": 8.95, "lowest_sound_speed_in_any_direction_in_km/s": 4.99, "acoustic_impedance_of_a_polycrystal_in_MRayl": 42.5, "Debye_temperature_from_the_elastic_constants_in_K": 764, "least_lattice_thermal_conductivity_at_300_K_by_Cahill's_model_in_W/(m_K)": 1.47, "lattice_thermal_conductivity_at_300_K_by_Slack's_formula_in_W/(m_K)": null}, "structure": {"cell": {"a": 2.898, "c": 13.219}, "sites": [["V", "4f", "1/3", "2/3", 0.5862], ["Al", "2c", "1/3", "2/3", 0.25], ["C", "2a", 0, 0, 0]], "relaxed_in": "LAK", "starting_structure": "a calculated one from the Materials Project"}, "notes_on_the_results": {"notes": ["Sound, from the elastic constants by VASP's LAK: in a polycrystal 8.73 km/s lengthwise and 5.33 in shear, from a bulk modulus of 187 GPa, a shear modulus of 138 GPa and a density of 4.87 g/cm³. Its acoustic impedance is 42.5 MRayl.", "The three waves' speeds in km/s are 8.52, 5.72 and 5.16 along a; 8.48, 5.72 and 5.72 along c. Over all directions they range from 4.99 to 8.95.", "Debye temperature: 764 K, from a mean speed of 5.87 km/s, which is over the single crystal's directions and weights the slowest waves most.", "Cahill's model gives 1.47 W/(m K) at 300 K for the conductivity that its lattice would have as a glass, which is roughly the least that it could have.", "In LAK it is a metal, whose electrons carry and scatter heat, so Slack's estimate is left out."]}, "run_times": {"this_calculation": ["The learned potential PET-OMat, finite-difference Hessian to precondition DFT's relaxation, 4 runs (8 atoms): 9 to 10 s each on 4 vCPUs (AMD EPYC), summing to 38 s.", "VASP, LAK relaxation in a fixed cell for the elastic constants, 2 runs (8 atoms, 2,645 k-points, 3 steps): 7.5 to 9.0 min each on 16 vCPUs (AMD EPYC).", "VASP, LAK relaxation in a fixed cell for the elastic constants, 2 runs (8 atoms, 2,645 k-points): 17 min (3 steps) and 23 min (4 steps) on 32 vCPUs (Intel Xeon).", "Together these used 26 vCPU-hours."]}}